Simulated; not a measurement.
{"formula": "CuZrF6", "space_group": "I4/mmm", "property": "orbital make-up of the electronic states", "method": {"name": "r²SCAN+U (U = 3 eV on Cu), with Löwdin's projections of the states", "program": "our DFT code", "known_error": "In our tests on eleven compounds of Cr to Ni, VASP's U, which acts on other orbitals than our DFT code's, gave the d states 1 to 9 points more of the valence edge, in one made the lowest empty state another band's, and moved the d states' centre up by up to 0.4 eV and the anion's p down by up to 0.6 in the five where those were compared, while another choice of orbitals often changes a share by 10 to 60% of itself."}, "notes": ["Our DFT code projects the states on free atoms' orbitals, made orthogonal by Löwdin's method, and our own script averages over energy, so counts and shares are approximate.", "A shell's centre is the mean energy of the middle 80% of its filled states, over all its element's atoms, and its marks are the means around their 10% and 90% points. Its count includes its share of the bonds, so a formally empty shell has one too.", "What a shell has below the lowest energy that is counted, as in the 2s bands of N, O and F, is left out, so its count can be short.", "Energies are from the valence-band top, and states are counted down to −12 eV. A shell may have gaps between its marks, so its centre is a mean and needn't be a level. Weight in a distant band can pull a mark far out, and the centre too.", "The U lowers the filled states of the shell that it acts on and raises the empty ones, so these figures depend on its size.", "The shares of the highest filled and the lowest empty state are means over any states that are degenerate with them. Those within 0.3 eV can differ, since a flatter band nearby can outweigh that state.", "The rest of the states lies in shells that aren't named, such as most elements' outer s, or in no orbital, as between the atoms. Most metals' empty p shells aren't projected on, so their neighbours' counts and shares take in part of that weight.", "The remaining notes are on the crystal's structure and ground state.", "In our tests on five chlorides and bromides, the gap in r²SCAN with a U was up to 1.5 eV too narrow. We have tested no fluoride, whose gap may be several eV too narrow.", "r²SCAN+U can choose the wrong magnetic order, or give one to a crystal that really has none.", "With a U, an order of the d orbitals can distort a crystal far more than it really does."], "caution": "The crystal's structure or ground state is in some doubt; see the notes after the results.", "values": {"filled_shells": {"Cu 3d": {"electrons_per_atom": 9.0, "centre_eV": -2.78, "lower_mark_eV": -5.0, "upper_mark_eV": -0.7}, "Zr 4d": {"electrons_per_atom": 1.5, "centre_eV": -3.78, "lower_mark_eV": -5.4, "upper_mark_eV": -2.4}, "F 2p": {"electrons_per_atom": 5.6, "centre_eV": -2.88, "lower_mark_eV": -4.8, "upper_mark_eV": -1.6}}, "shares_within_0.3_eV_of_the_valence_band_top_percent": {"Cu 3d": 63, "F 2p": 33, "Zr 4d": 1, "the rest": 3}, "shares_within_0.3_eV_of_the_conduction_band_bottom_percent": {"Cu 3d": 83, "F 2p": 11, "Zr 4d": 2, "the rest": 4}, "shares_of_the_highest_filled_state_percent": {"Cu 3d": 60, "F 2p": 37, "the rest": 3}, "shares_of_the_lowest_empty_state_percent": {"Cu 3d": 83, "F 2p": 10, "Zr 4d": 2, "the rest": 4}}, "structure": {"cell": {"a": 5.752, "c": 7.857}, "sites": [["Cu", "2a", 0, 0, 0], ["Zr", "2b", 0, 0, 0.5], ["F", "4e", 0, 0, 0.2412], ["F", "8h", 0.254, 0.254, 0]], "relaxed_in": "r²SCAN+U (U = 3 eV on Cu)", "starting_structure": "a calculated one from the Materials Project"}, "ground_state": {"method": "r²SCAN+U", "program": "our DFT code", "energy_above_hull_meV_per_atom": 43, "magnetic_order": "antiferromagnetic"}, "notes_on_the_results": {"notes": ["The remaining notes are on the crystal's structure and ground state.", "The crystal's relaxation began in space group Fm-3m with 8 atoms in the primitive cell, and didn't keep that symmetry.", "Another structure of this formula, one from the Materials Project in space group P-1, lies 6 meV per atom below the crystal.", "The electrons with a U may settle in several states, and this is the lowest that a search found in this cell."]}, "run_times": {"this_property": ["Our DFT code, r²SCAN+U single point with density of states (16 atoms, 75 k-points, 864-point k-mesh for the density of states, spin-polarised): 57 s on 16 vCPUs (AMD EPYC)."]}}